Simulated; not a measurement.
{"formula": "C16H24Br2O8", "space_group": "P-1", "property": "electric field gradients and quadrupole couplings", "method": {"name": "r²SCAN+rVV10", "program": "dft", "known_error": "In our tests on 74 crystals, 83 quadrupole couplings of various elements lay typically 10% from the measured ones, and within 25% four times in five, though small ones can be far off."}, "notes": ["The gradients are for atoms at rest. Vzz is the tensor's principal value of largest size. A coupling is the size of eQVzz/h, for the isotope's tabulated quadrupole moment Q (Stone, IAEA, INDC(NDS)-0833, 2021). A site's number counts its element's sites in the structure's order.", "Our tests had no ²H. Where water or a CH₃, NH₃ or NH₄ group turns, a measured coupling is an average, and can be far smaller.", "The remaining notes are on the crystal's structure and ground state.", "In a crystal of molecules, the gap in r²SCAN+rVV10 was typically 35 to 45% narrower than by G₀W₀ in our tests."], "caution": "Some of these results are doubtful; see the notes after them.", "values": {"sites": {"C1": {"Vzz_1e21_V_per_m2": 2.79, "asymmetry": 0.69}, "C2": {"Vzz_1e21_V_per_m2": -0.9, "asymmetry": 0.69}, "C3": {"Vzz_1e21_V_per_m2": -2.26, "asymmetry": 0.31}, "C4": {"Vzz_1e21_V_per_m2": 0.47, "asymmetry": 0.05}, "C5": {"Vzz_1e21_V_per_m2": 3.44, "asymmetry": 0.8}, "C6": {"Vzz_1e21_V_per_m2": 0.9, "asymmetry": 0.21}, "C7": {"Vzz_1e21_V_per_m2": 5.36, "asymmetry": 0.05}, "C8": {"Vzz_1e21_V_per_m2": 4.17, "asymmetry": 0.14}, "H1": {"Vzz_1e21_V_per_m2": 2.79, "asymmetry": 0.03, "isotope": "2H", "quadrupole_coupling_size_MHz": 0.193, "highest_NQR_line_MHz": 0.146}, "H2": {"Vzz_1e21_V_per_m2": 2.8, "asymmetry": 0.02, "isotope": "2H", "quadrupole_coupling_size_MHz": 0.193, "highest_NQR_line_MHz": 0.146}, "H3": {"Vzz_1e21_V_per_m2": 2.81, "asymmetry": 0.04, "isotope": "2H", "quadrupole_coupling_size_MHz": 0.195, "highest_NQR_line_MHz": 0.148}, "H4": {"Vzz_1e21_V_per_m2": 2.78, "asymmetry": 0.03, "isotope": "2H", "quadrupole_coupling_size_MHz": 0.192, "highest_NQR_line_MHz": 0.145}, "H5": {"Vzz_1e21_V_per_m2": 2.69, "asymmetry": 0.07, "isotope": "2H", "quadrupole_coupling_size_MHz": 0.186, "highest_NQR_line_MHz": 0.143}, "H6": {"Vzz_1e21_V_per_m2": 2.79, "asymmetry": 0.04, "isotope": "2H", "quadrupole_coupling_size_MHz": 0.193, "highest_NQR_line_MHz": 0.146}, "H7": {"Vzz_1e21_V_per_m2": 2.86, "asymmetry": 0.03, "isotope": "2H", "quadrupole_coupling_size_MHz": 0.197, "highest_NQR_line_MHz": 0.15}, "H8": {"Vzz_1e21_V_per_m2": 3.48, "asymmetry": 0.16, "isotope": "2H", "quadrupole_coupling_size_MHz": 0.24, "highest_NQR_line_MHz": 0.19}, "H9": {"Vzz_1e21_V_per_m2": 2.62, "asymmetry": 0.13, "isotope": "2H", "quadrupole_coupling_size_MHz": 0.181, "highest_NQR_line_MHz": 0.141}, "H10": {"Vzz_1e21_V_per_m2": 2.64, "asymmetry": 0.07, "isotope": "2H", "quadrupole_coupling_size_MHz": 0.182, "highest_NQR_line_MHz": 0.14}, "H11": {"Vzz_1e21_V_per_m2": 2.71, "asymmetry": 0.07, "isotope": "2H", "quadrupole_coupling_size_MHz": 0.187, "highest_NQR_line_MHz": 0.144}, "H12": {"Vzz_1e21_V_per_m2": 2.73, "asymmetry": 0.08, "isotope": "2H", "quadrupole_coupling_size_MHz": 0.188, "highest_NQR_line_MHz": 0.145}, "O1": {"Vzz_1e21_V_per_m2": 14.7, "asymmetry": 0.23, "isotope": "17O", "quadrupole_coupling_size_MHz": 9.09, "highest_NQR_line_MHz": 2.7}, "O2": {"Vzz_1e21_V_per_m2": -14.0, "asymmetry": 0.13, "isotope": "17O", "quadrupole_coupling_size_MHz": 8.67, "highest_NQR_line_MHz": 2.59}, "O3": {"Vzz_1e21_V_per_m2": 15.7, "asymmetry": 0.65, "isotope": "17O", "quadrupole_coupling_size_MHz": 9.72, "highest_NQR_line_MHz": 2.73}, "O4": {"Vzz_1e21_V_per_m2": -16.0, "asymmetry": 0.88, "isotope": "17O", "quadrupole_coupling_size_MHz": 9.91, "highest_NQR_line_MHz": 2.67}, "Br": {"Vzz_1e21_V_per_m2": 77.2, "asymmetry": 0.11, "Vzz_axis": "towards a neighbouring C", "isotope": "79Br", "quadrupole_coupling_size_MHz": 576, "highest_NQR_line_MHz": 289}}}, "structure": {"cell": {"a": 7.581, "b": 7.99, "c": 8.943, "alpha": 115.59, "beta": 97.42, "gamma": 98.96}, "sites": [["C", "2i", 0.073, 0.0355, 0.1638], ["C", "2i", 0.099, 0.0851, 0.9215], ["C", "2i", 0.1765, 0.1222, 0.0868], ["C", "2i", 0.1649, 0.5933, 0.3673], ["C", "2i", 0.2071, 0.1863, 0.8436], ["C", "2i", 0.2783, 0.6877, 0.9614], ["C", "2i", 0.2992, 0.4903, 0.8514], ["C", "2i", 0.3642, 0.6858, 0.4539], ["H", "2i", 0.0819, 0.6979, 0.4116], ["H", "2i", 0.1148, 0.4756, 0.3943], ["H", "2i", 0.1341, 0.691, 0.9444], ["H", "2i", 0.1473, 0.5376, 0.2299], ["H", "2i", 0.2426, 0.4409, 0.7169], ["H", "2i", 0.3337, 0.7332, 0.0955], ["H", "2i", 0.3517, 0.788, 0.9255], ["H", "2i", 0.3482, 0.8849, 0.6762], ["H", "2i", 0.4201, 0.2209, 0.2472], ["H", "2i", 0.4177, 0.7966, 0.4193], ["H", "2i", 0.4406, 0.477, 0.8664], ["H", "2i", 0.4473, 0.5806, 0.4166], ["O", "2i", 0.1939, 0.3653, 0.9057], ["O", "2i", 0.2968, 0.1149, 0.7392], ["O", "2i", 0.3431, 0.2398, 0.1584], ["O", "2i", 0.3906, 0.7667, 0.6354], ["Br", "2i", 0.1732, 0.0774, 0.3852]], "relaxed_in": "r²SCAN+rVV10", "starting_structure": "a measured one from the Crystallography Open Database"}, "ground_state": {"method": "r²SCAN+rVV10", "program": "dft", "energy_above_hull_meV_per_atom": 201, "magnetic_order": "none"}, "notes_on_the_results": {"notes": ["By Löwdin's projections, Br's p orbital along the axis of Vzz holds 1.17 electrons, and the two across it 1.93 each on average. These counts move charge from anions to cations, so they compare only between sites with like neighbours, and to about 0.03 electron. In our tests such counts followed large changes of a gradient, but not always those of about 10%.", "Where the asymmetry is near 1, Vzz's sign and axis say little.", "The remaining notes are on the crystal's structure and ground state.", "Its volume ends 6% smaller than in the measured structure from which it began. The calculation leaves out thermal and zero-point expansion."]}, "run_times": {"this_property": ["r²SCAN+rVV10 single point with electric field gradients (50 atoms, 96 k-points): 22 s on 16 vCPUs (AMD EPYC).", "r²SCAN+rVV10 single point (50 atoms, 96 k-points): 30 s on 16 vCPUs (AMD EPYC).", "Together these used 14 vCPU-minutes."]}}